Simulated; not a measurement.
{"material": "amorphous Ta₀.₇La₀.₃O₂.₂ on GaN", "family": "amorphous insulators on GaN and silicon carbide", "design": {"channel": "GaN", "host": "Ta", "guest": "La", "share": 0.3, "nitrogen": 0}, "what": "one periodic stack of amorphous Ta₀.₇La₀.₃O₂.₂ and GaN(0001), with two interfaces", "formula": "Ga120La9Ta21H18N120O75", "method": "Quenched from the melt with the learned potential PET-MAD, and partly relaxed in r²SCAN with the channel's inner planes held. The barriers use this stack's line-up, HSE06 edges for the channel, and dielectric-dependent PBE0 edges for the vibrating glass. The channel is two mirrored halves, whose backs are capped with hydrogen and face each other across a gap.", "check_against_measurements": {"summary": "Barriers for holes were compared with 18 photoemission values from three groups, mostly of simple oxides on GaN. A change of insulator within one group's values was 0.63 eV off, against 1.03 eV for predicting no change, but among the metal oxides alone it was hardly better than predicting no change. Barriers for electrons failed the same check (1.6 eV off, no better than no change), and oxynitrides, the interface's own dipole and the other properties are unchecked.", "properties": {"barrier for holes": {"bar": "missed, with an error in a change of 0.63 eV, where 0.5 was allowed and predicting no change gives 1.03", "least_change_taken_as_resolved": "0.65 eV"}}, "failed": {"barrier for electrons": "an error in a change of 1.63 eV, against a bar of 0.50 and 1.60 for predicting no change"}}, "known_limit": "Against 12 measured cases on GaN and SiC, ten of this method's conduction edges were within about 0.8 eV, as often high as low. MgO's was about 3 eV too low, and that of an oxide of Al and Ti 1.5 eV too high. So a change in the barrier for electrons between insulators was no better than predicting none.", "caveats": ["By our own rule, a cell is partly crystallised if its cations' strongest Bragg peak is over half a perfect crystal's. Glassy ones have 0.15 to 0.4 of it, and some lie between.", "The hybrid's gaps of these glasses can miss those of real films by about 2 eV either way. Silica's is 9.9 eV against a measured 8.9 (Afanas'ev and Stesmans, 2000), and MgO's barriers on GaN are 2.3 eV for holes and 0.1 for electrons, against a measured 1.2 and 2.8 (Supardan and colleagues, 2019)."], "against_photoemission": "This very pair wasn't compared. In the check's Ta₂O₅ on GaN, the insulator's conduction edge over the channel's valence edge is 0.78 eV above one group's measured value, and the barrier for holes is 0.44 eV above one group's measured value. This design may miss by another amount.", "quench_ps": 13.8, "partly_crystallised": false, "strongest_bragg_peak_of_the_cations": 0.294, "barriers_ev": {"electrons": 1.689, "holes": 0.886}, "r2scan_gap_at_one_k_point_ev": 2.357, "largest_force_left_ev_angstrom": 0.089, "structure_from_learned_potential": {"lattice_angstrom": [[9.567, 5.524, 0.0], [-9.567, 5.524, 0.0], [0.0, 0.0, 45.328]], "sites_fractional": [["Ga", 0.9968, 0.4983, 0.6161], ["Ga", 0.1625, 0.8296, 0.6174], ["Ga", 0.9952, 0.9945, 0.6178], ["Ga", 0.1628, 0.3271, 0.6186], ["Ga", 0.3259, 0.6649, 0.6212], ["Ga", 0.3316, 0.1625, 0.6202], ["Ga", 0.4977, 0.4998, 0.6195], ["Ga", 0.6638, 0.8306, 0.62], ["Ga", 0.505, 0.0001, 0.6197], ["Ga", 0.6674, 0.3356, 0.6185], ["Ga", 0.8333, 0.6647, 0.6133], ["Ga", 0.8327, 0.1672, 0.6213], ["N", 0.165, 0.6657, 0.6037], ["N", 0.335, 0.9982, 0.6062], ["N", 0.1655, 0.1609, 0.6047], ["N", 0.33, 0.4986, 0.6068], ["N", 0.4959, 0.8283, 0.6059], ["N", 0.4957, 0.331, 0.606], ["N", 0.663, 0.6656, 0.6045], ["N", 0.8302, 0.9988, 0.6057], ["N", 0.6682, 0.1692, 0.6055], ["N", 0.8308, 0.4967, 0.6024], ["N", 0.9995, 0.8335, 0.6029], ["N", 0.998, 0.3289, 0.605], ["Ga", 0.1672, 0.6668, 0.5612], ["Ga", 0.3342, 0.0002, 0.5623], ["Ga", 0.167, 0.1658, 0.5617], ["Ga", 0.3329, 0.5003, 0.5625], ["Ga", 0.499, 0.8323, 0.5624], ["Ga", 0.4992, 0.3329, 0.5621], ["Ga", 0.6651, 0.667, 0.5613], ["Ga", 0.8327, 0.0001, 0.5622], ["Ga", 0.6674, 0.167, 0.5621], ["Ga", 0.8329, 0.4987, 0.5602], ["Ga", 0.0009, 0.8343, 0.5604], ["Ga", 0.9992, 0.3316, 0.5618], ["N", 0.0, 0.5, 0.5476], ["N", 0.1667, 0.8333, 0.5476], ["N", 0.0, 0.0, 0.5476], ["N", 0.1667, 0.3333, 0.5476], ["N", 0.3333, 0.6667, 0.5476], ["N", 0.3333, 0.1667, 0.5476], ["N", 0.5, 0.5, 0.5476], ["N", 0.6667, 0.8333, 0.5476], ["N", 0.5, 0.0, 0.5476], ["N", 0.6667, 0.3333, 0.5476], ["N", 0.8333, 0.6667, 0.5476], ["N", 0.8333, 0.1667, 0.5476], ["Ga", 0.0, 0.5, 0.5044], ["Ga", 0.1667, 0.8333, 0.5044], ["Ga", 0.0, 0.0, 0.5044], ["Ga", 0.1667, 0.3333, 0.5044], ["Ga", 0.3333, 0.6667, 0.5044], ["Ga", 0.3333, 0.1667, 0.5044], ["Ga", 0.5, 0.5, 0.5044], ["Ga", 0.6667, 0.8333, 0.5044], ["Ga", 0.5, 0.0, 0.5044], ["Ga", 0.6667, 0.3333, 0.5044], ["Ga", 0.8333, 0.6667, 0.5044], ["Ga", 0.8333, 0.1667, 0.5044], ["N", 0.1667, 0.6667, 0.4903], ["N", 0.3333, 1.0, 0.4903], ["N", 0.1667, 0.1667, 0.4903], ["N", 0.3333, 0.5, 0.4903], ["N", 0.5, 0.8333, 0.4903], ["N", 0.5, 0.3333, 0.4903], ["N", 0.6667, 0.6667, 0.4903], ["N", 0.8333, 1.0, 0.4903], ["N", 0.6667, 0.1667, 0.4903], ["N", 0.8333, 0.5, 0.4903], ["N", 0.0, 0.8333, 0.4903], ["N", 1.0, 0.3333, 0.4903], ["Ga", 0.1667, 0.6667, 0.4471], ["Ga", 0.3333, 1.0, 0.4471], ["Ga", 0.1667, 0.1667, 0.4471], ["Ga", 0.3333, 0.5, 0.4471], ["Ga", 0.5, 0.8333, 0.4471], ["Ga", 0.5, 0.3333, 0.4471], ["Ga", 0.6667, 0.6667, 0.4471], ["Ga", 0.8333, 1.0, 0.4471], ["Ga", 0.6667, 0.1667, 0.4471], ["Ga", 0.8333, 0.5, 0.4471], ["Ga", 0.0, 0.8333, 0.4471], ["Ga", 1.0, 0.3333, 0.4471], ["N", 0.0, 0.5, 0.433], ["N", 0.1667, 0.8333, 0.433], ["N", 0.0, 0.0, 0.433], ["N", 0.1667, 0.3333, 0.433], ["N", 0.3333, 0.6667, 0.433], ["N", 0.3333, 0.1667, 0.433], ["N", 0.5, 0.5, 0.433], ["N", 0.6667, 0.8333, 0.433], ["N", 0.5, 0.0, 0.433], ["N", 0.6667, 0.3333, 0.433], ["N", 0.8333, 0.6667, 0.433], ["N", 0.8333, 0.1667, 0.433], ["Ga", 0.0, 0.5, 0.3898], ["Ga", 0.1667, 0.8333, 0.3898], ["Ga", 0.0, 0.0, 0.3898], ["Ga", 0.1667, 0.3333, 0.3898], ["Ga", 0.3333, 0.6667, 0.3898], ["Ga", 0.3333, 0.1667, 0.3898], ["Ga", 0.5, 0.5, 0.3898], ["Ga", 0.6667, 0.8333, 0.3898], ["Ga", 0.5, 0.0, 0.3898], ["Ga", 0.6667, 0.3333, 0.3898], ["Ga", 0.8333, 0.6667, 0.3898], ["Ga", 0.8333, 0.1667, 0.3898], ["N", 0.1667, 0.6667, 0.3757], ["N", 0.3333, 1.0, 0.3757], ["N", 0.1667, 0.1667, 0.3757], ["N", 0.3333, 0.5, 0.3757], ["N", 0.5, 0.8333, 0.3757], ["N", 0.5, 0.3333, 0.3757], ["N", 0.6667, 0.6667, 0.3757], ["N", 0.8333, 1.0, 0.3757], ["N", 0.6667, 0.1667, 0.3757], ["N", 0.8333, 0.5, 0.3757], ["N", 0.0, 0.8333, 0.3757], ["N", 1.0, 0.3333, 0.3757], ["H", 0.3333, 1.0, 0.3532], ["H", 0.1667, 0.1667, 0.3532], ["H", 0.3333, 0.5, 0.3532], ["H", 0.5, 0.8333, 0.3532], ["H", 0.6667, 0.6667, 0.3532], ["H", 0.6667, 0.1667, 0.3532], ["H", 0.8333, 0.5, 0.3532], ["H", 0.0, 0.8333, 0.3532], ["H", 1.0, 0.3333, 0.3532], ["Ga", 0.0046, 0.499, 0.9996], ["Ga", 0.1728, 0.8344, 0.9997], ["Ga", 0.0, 0.001, 0.9976], ["Ga", 0.1763, 0.3329, 0.0014], ["Ga", 0.3339, 0.6634, 0.0007], ["Ga", 0.3369, 0.1636, 0.0009], ["Ga", 0.504, 0.501, 0.9995], ["Ga", 0.6698, 0.8321, 0.9997], ["Ga", 0.5047, 0.0009, 0.0012], ["Ga", 0.6717, 0.3328, 0.9996], ["Ga", 0.8341, 0.6625, 0.0], ["Ga", 0.8369, 0.1662, 0.0021], ["N", 0.1676, 0.6664, 0.0143], ["N", 0.3369, 0.999, 0.0147], ["N", 0.1682, 0.1606, 0.0142], ["N", 0.3393, 0.5014, 0.0151], ["N", 0.5021, 0.8318, 0.0133], ["N", 0.5039, 0.3326, 0.0136], ["N", 0.6694, 0.6657, 0.014], ["N", 0.8354, 0.9983, 0.0145], ["N", 0.6701, 0.1672, 0.0151], ["N", 0.8378, 0.4978, 0.0144], ["N", 0.0028, 0.8338, 0.0118], ["N", 0.007, 0.334, 0.0138], ["Ga", 0.1665, 0.6666, 0.0572], ["Ga", 0.3336, 0.9998, 0.0576], ["Ga", 0.1663, 0.165, 0.0572], ["Ga", 0.3345, 0.5004, 0.0576], ["Ga", 0.5005, 0.833, 0.057], ["Ga", 0.5009, 0.3335, 0.057], ["Ga", 0.6668, 0.6664, 0.057], ["Ga", 0.8339, 0.9994, 0.0573], ["Ga", 0.6671, 0.1672, 0.0577], ["Ga", 0.834, 0.4995, 0.0572], ["Ga", 0.0005, 0.8339, 0.0562], ["Ga", 0.0011, 0.334, 0.0572], ["N", 0.0, 0.5, 0.0714], ["N", 0.1667, 0.8333, 0.0714], ["N", 0.0, 0.0, 0.0714], ["N", 0.1667, 0.3333, 0.0714], ["N", 0.3333, 0.6667, 0.0714], ["N", 0.3333, 0.1667, 0.0714], ["N", 0.5, 0.5, 0.0714], ["N", 0.6667, 0.8333, 0.0714], ["N", 0.5, 0.0, 0.0714], ["N", 0.6667, 0.3333, 0.0714], ["N", 0.8333, 0.6667, 0.0714], ["N", 0.8333, 0.1667, 0.0714], ["Ga", 0.0, 0.5, 0.1146], ["Ga", 0.1667, 0.8333, 0.1146], ["Ga", 0.0, 0.0, 0.1146], ["Ga", 0.1667, 0.3333, 0.1146], ["Ga", 0.3333, 0.6667, 0.1146], ["Ga", 0.3333, 0.1667, 0.1146], ["Ga", 0.5, 0.5, 0.1146], ["Ga", 0.6667, 0.8333, 0.1146], ["Ga", 0.5, 0.0, 0.1146], ["Ga", 0.6667, 0.3333, 0.1146], ["Ga", 0.8333, 0.6667, 0.1146], ["Ga", 0.8333, 0.1667, 0.1146], ["N", 0.1667, 0.6667, 0.1287], ["N", 0.3333, 1.0, 0.1287], ["N", 0.1667, 0.1667, 0.1287], ["N", 0.3333, 0.5, 0.1287], ["N", 0.5, 0.8333, 0.1287], ["N", 0.5, 0.3333, 0.1287], ["N", 0.6667, 0.6667, 0.1287], ["N", 0.8333, 1.0, 0.1287], ["N", 0.6667, 0.1667, 0.1287], ["N", 0.8333, 0.5, 0.1287], ["N", 0.0, 0.8333, 0.1287], ["N", 1.0, 0.3333, 0.1287], ["Ga", 0.1667, 0.6667, 0.1719], ["Ga", 0.3333, 1.0, 0.1719], ["Ga", 0.1667, 0.1667, 0.1719], ["Ga", 0.3333, 0.5, 0.1719], ["Ga", 0.5, 0.8333, 0.1719], ["Ga", 0.5, 0.3333, 0.1719], ["Ga", 0.6667, 0.6667, 0.1719], ["Ga", 0.8333, 1.0, 0.1719], ["Ga", 0.6667, 0.1667, 0.1719], ["Ga", 0.8333, 0.5, 0.1719], ["Ga", 0.0, 0.8333, 0.1719], ["Ga", 1.0, 0.3333, 0.1719], ["N", 0.0, 0.5, 0.186], ["N", 0.1667, 0.8333, 0.186], ["N", 0.0, 0.0, 0.186], ["N", 0.1667, 0.3333, 0.186], ["N", 0.3333, 0.6667, 0.186], ["N", 0.3333, 0.1667, 0.186], ["N", 0.5, 0.5, 0.186], ["N", 0.6667, 0.8333, 0.186], ["N", 0.5, 0.0, 0.186], ["N", 0.6667, 0.3333, 0.186], ["N", 0.8333, 0.6667, 0.186], ["N", 0.8333, 0.1667, 0.186], ["Ga", 0.0, 0.5, 0.2292], ["Ga", 0.1667, 0.8333, 0.2292], ["Ga", 0.0, 0.0, 0.2292], ["Ga", 0.1667, 0.3333, 0.2292], ["Ga", 0.3333, 0.6667, 0.2292], ["Ga", 0.3333, 0.1667, 0.2292], ["Ga", 0.5, 0.5, 0.2292], ["Ga", 0.6667, 0.8333, 0.2292], ["Ga", 0.5, 0.0, 0.2292], ["Ga", 0.6667, 0.3333, 0.2292], ["Ga", 0.8333, 0.6667, 0.2292], ["Ga", 0.8333, 0.1667, 0.2292], ["N", 0.1667, 0.6667, 0.2433], ["N", 0.3333, 1.0, 0.2433], ["N", 0.1667, 0.1667, 0.2433], ["N", 0.3333, 0.5, 0.2433], ["N", 0.5, 0.8333, 0.2433], ["N", 0.5, 0.3333, 0.2433], ["N", 0.6667, 0.6667, 0.2433], ["N", 0.8333, 1.0, 0.2433], ["N", 0.6667, 0.1667, 0.2433], ["N", 0.8333, 0.5, 0.2433], ["N", 0.0, 0.8333, 0.2433], ["N", 1.0, 0.3333, 0.2433], ["H", 0.3333, 1.0, 0.2658], ["H", 0.1667, 0.1667, 0.2658], ["H", 0.3333, 0.5, 0.2658], ["H", 0.5, 0.8333, 0.2658], ["H", 0.6667, 0.6667, 0.2658], ["H", 0.6667, 0.1667, 0.2658], ["H", 0.8333, 0.5, 0.2658], ["H", 0.0, 0.8333, 0.2658], ["H", 1.0, 0.3333, 0.2658], ["O", 0.8152, 0.0037, 0.7156], ["Ta", 0.6717, 0.9643, 0.8262], ["Ta", 0.9541, 0.1389, 0.8576], ["O", 0.8304, 0.1652, 0.9615], ["Ta", 0.2815, 0.8564, 0.8189], ["O", 0.5273, 0.5196, 0.661], ["O", 0.9098, 0.5214, 0.7625], ["O", 0.2923, 0.688, 0.8412], ["O", 0.9452, 0.8144, 0.7692], ["Ta", 0.8434, 0.5092, 0.934], ["O", 0.5371, 0.2896, 0.8415], ["O", 0.2175, 0.8494, 0.9592], ["O", 0.3117, 0.1432, 0.6628], ["O", 0.5744, 0.7978, 0.849], ["O", 0.822, 0.3213, 0.9142], ["Ta", 0.369, 0.3257, 0.9374], ["O", 0.1843, 0.4387, 0.7621], ["Ta", 0.728, 0.4048, 0.7506], ["O", 0.7982, 0.7124, 0.7042], ["O", 0.1522, 0.1935, 0.7183], ["O", 0.1076, 0.9478, 0.7072], ["Ta", 0.1226, 0.5735, 0.686], ["O", 0.7814, 0.1508, 0.8426], ["Ta", 0.3258, 0.6379, 0.7551], ["O", 0.6532, 0.4383, 0.716], ["O", 0.6631, 0.8405, 0.6612], ["O", 0.7222, 0.0273, 0.9143], ["O", 0.0135, 0.506, 0.9575], ["O", 0.8394, 0.6652, 0.6541], ["La", 0.0455, 0.3035, 0.9273], ["O", 0.0044, 0.5679, 0.8593], ["Ta", 0.6825, 0.1537, 0.935], ["O", 0.5313, 0.0041, 0.6599], ["O", 0.5257, 0.1166, 0.9092], ["O", 0.3162, 0.4748, 0.859], ["O", 0.3468, 0.1579, 0.9587], ["La", 0.5243, 0.0403, 0.7638], ["O", 0.748, 0.2492, 0.7423], ["O", 0.9975, 0.9753, 0.6599], ["O", 0.3623, 0.7924, 0.7778], ["O", 0.9781, 0.0106, 0.9568], ["Ta", 0.1373, 0.5157, 0.8591], ["La", 0.3478, 0.9329, 0.6926], ["O", 0.8273, 0.8065, 0.9072], ["Ta", 0.8212, 0.934, 0.931], ["O", 0.8434, 0.9628, 0.8396], ["Ta", 0.9122, 0.662, 0.7948], ["Ta", 0.1988, 0.3452, 0.799], ["O", 0.3087, 0.0011, 0.7933], ["O", 0.9698, 0.0845, 0.8952], ["O", 0.3025, 0.6458, 0.9607], ["O", 0.1501, 0.2783, 0.6583], ["Ta", 0.4413, 0.6178, 0.8355], ["O", 0.4929, 0.4834, 0.9591], ["Ta", 0.3501, 0.0027, 0.93], ["La", 0.3195, 0.2099, 0.8685], ["O", 0.6803, 0.3829, 0.6581], ["Ta", 0.1519, 0.1377, 0.6797], ["O", 0.0161, 0.6583, 0.7029], ["La", 0.7333, 0.7922, 0.7487], ["La", 0.7638, 0.3548, 0.8633], ["O", 0.2045, 0.3224, 0.9622], ["Ta", 0.6808, 0.5274, 0.6784], ["O", 0.1802, 0.5461, 0.9029], ["O", 0.3667, 0.5656, 0.7976], ["O", 0.2863, 0.6583, 0.6614], ["O", 0.6867, 0.8332, 0.9594], ["O", 0.5525, 0.9563, 0.715], ["O", 0.2334, 0.0261, 0.9053], ["O", 0.8178, 0.622, 0.9604], ["O", 0.0235, 0.6681, 0.9189], ["O", 0.364, 0.0496, 0.7341], ["Ta", 0.1954, 0.6757, 0.9332], ["O", 0.3606, 0.3233, 0.8018], ["O", 0.7725, 0.4634, 0.8168], ["O", 0.2135, 0.9094, 0.8499], ["O", 0.1361, 0.819, 0.6578], ["O", 0.08, 0.4122, 0.7044], ["O", 0.7002, 0.3321, 0.9587], ["O", 0.519, 0.0324, 0.9607], ["O", 0.2605, 0.6871, 0.721], ["Ta", 0.9828, 0.7913, 0.6848], ["O", 0.4992, 0.9671, 0.8226], ["O", 0.4941, 0.6637, 0.7428], ["O", 0.1244, 0.1986, 0.8379], ["O", 0.0756, 0.1826, 0.7786], ["O", 0.9988, 0.3243, 0.8733], ["O", 0.5713, 0.2861, 0.7758], ["O", 0.3268, 0.8347, 0.9118], ["O", 0.8881, 0.7314, 0.8294], ["O", 0.7774, 0.5246, 0.8976], ["O", 0.6928, 0.9469, 0.7861], ["La", 0.972, 0.2427, 0.7372], ["O", 0.9931, 0.4952, 0.6559], ["O", 0.1038, 0.7178, 0.8019], ["Ta", 0.5779, 0.4084, 0.8089], ["Ta", 0.6889, 0.9908, 0.6842], ["O", 0.2378, 0.3016, 0.9074], ["O", 0.8179, 0.1481, 0.6622], ["O", 0.7001, 0.5603, 0.7747], ["La", 0.1743, 0.0364, 0.7584], ["La", 0.9776, 0.7732, 0.8763], ["O", 0.0994, 0.4155, 0.8213], ["O", 0.4775, 0.3245, 0.9068], ["O", 0.5738, 0.5591, 0.8291]]}, "structure_after_r2scan": {"lattice_angstrom": [[9.567, 5.524, 0.0], [-9.567, 5.524, 0.0], [0.0, 0.0, 45.328]], "sites_fractional": [["Ga", 0.9969, 0.4988, 0.6164], ["Ga", 0.1612, 0.8276, 0.619], ["Ga", 0.9949, 0.9949, 0.6179], ["Ga", 0.1616, 0.3272, 0.6189], ["Ga", 0.3263, 0.6655, 0.6209], ["Ga", 0.3303, 0.1626, 0.6202], ["Ga", 0.4975, 0.5002, 0.6199], ["Ga", 0.6635, 0.8325, 0.6205], ["Ga", 0.5034, 1.0, 0.6192], ["Ga", 0.6669, 0.3359, 0.6191], ["Ga", 0.8326, 0.6649, 0.6139], ["Ga", 0.8321, 0.1685, 0.6206], ["N", 0.1647, 0.6662, 0.6036], ["N", 0.3324, 0.9972, 0.6064], ["N", 0.1647, 0.1613, 0.6046], ["N", 0.3295, 0.4981, 0.6068], ["N", 0.4961, 0.8289, 0.6056], ["N", 0.4953, 0.3313, 0.6061], ["N", 0.6629, 0.6669, 0.6048], ["N", 0.8302, 0.9996, 0.6056], ["N", 0.6672, 0.17, 0.6051], ["N", 0.8301, 0.4972, 0.6027], ["N", 0.9997, 0.8332, 0.6034], ["N", 0.998, 0.33, 0.6048], ["Ga", 0.1672, 0.6671, 0.5614], ["Ga", 0.3334, 0.9997, 0.5625], ["Ga", 0.1668, 0.1659, 0.5618], ["Ga", 0.3328, 0.5002, 0.5627], ["Ga", 0.4992, 0.8323, 0.5624], ["Ga", 0.4992, 0.3329, 0.5624], ["Ga", 0.6652, 0.6672, 0.5616], ["Ga", 0.8326, 0.0001, 0.5623], ["Ga", 0.6672, 0.1675, 0.5621], ["Ga", 0.8328, 0.4988, 0.5605], ["Ga", 0.0011, 0.8342, 0.5609], ["Ga", 0.9994, 0.3321, 0.5618], ["N", 0.0, 0.5, 0.5476], ["N", 0.1667, 0.8333, 0.5476], ["N", 0.0, 0.0, 0.5476], ["N", 0.1667, 0.3333, 0.5476], ["N", 0.3333, 0.6667, 0.5476], ["N", 0.3333, 0.1667, 0.5476], ["N", 0.5, 0.5, 0.5476], ["N", 0.6667, 0.8333, 0.5476], ["N", 0.5, 0.0, 0.5476], ["N", 0.6667, 0.3333, 0.5476], ["N", 0.8333, 0.6667, 0.5476], ["N", 0.8333, 0.1667, 0.5476], ["Ga", 0.0, 0.5, 0.5044], ["Ga", 0.1667, 0.8333, 0.5044], ["Ga", 0.0, 0.0, 0.5044], ["Ga", 0.1667, 0.3333, 0.5044], ["Ga", 0.3333, 0.6667, 0.5044], ["Ga", 0.3333, 0.1667, 0.5044], ["Ga", 0.5, 0.5, 0.5044], ["Ga", 0.6667, 0.8333, 0.5044], ["Ga", 0.5, 0.0, 0.5044], ["Ga", 0.6667, 0.3333, 0.5044], ["Ga", 0.8333, 0.6667, 0.5044], ["Ga", 0.8333, 0.1667, 0.5044], ["N", 0.1667, 0.6667, 0.4903], ["N", 0.3333, 1.0, 0.4903], ["N", 0.1667, 0.1667, 0.4903], ["N", 0.3333, 0.5, 0.4903], ["N", 0.5, 0.8333, 0.4903], ["N", 0.5, 0.3333, 0.4903], ["N", 0.6667, 0.6667, 0.4903], ["N", 0.8333, 1.0, 0.4903], ["N", 0.6667, 0.1667, 0.4903], ["N", 0.8333, 0.5, 0.4903], ["N", 0.0, 0.8333, 0.4903], ["N", 1.0, 0.3333, 0.4903], ["Ga", 0.1667, 0.6667, 0.4471], ["Ga", 0.3333, 1.0, 0.4471], ["Ga", 0.1667, 0.1667, 0.4471], ["Ga", 0.3333, 0.5, 0.4471], ["Ga", 0.5, 0.8333, 0.4471], ["Ga", 0.5, 0.3333, 0.4471], ["Ga", 0.6667, 0.6667, 0.4471], ["Ga", 0.8333, 1.0, 0.4471], ["Ga", 0.6667, 0.1667, 0.4471], ["Ga", 0.8333, 0.5, 0.4471], ["Ga", 0.0, 0.8333, 0.4471], ["Ga", 1.0, 0.3333, 0.4471], ["N", 0.0, 0.5, 0.433], ["N", 0.1667, 0.8333, 0.433], ["N", 0.0, 0.0, 0.433], ["N", 0.1667, 0.3333, 0.433], ["N", 0.3333, 0.6667, 0.433], ["N", 0.3333, 0.1667, 0.433], ["N", 0.5, 0.5, 0.433], ["N", 0.6667, 0.8333, 0.433], ["N", 0.5, 0.0, 0.433], ["N", 0.6667, 0.3333, 0.433], ["N", 0.8333, 0.6667, 0.433], ["N", 0.8333, 0.1667, 0.433], ["Ga", 0.0, 0.5, 0.3898], ["Ga", 0.1667, 0.8333, 0.3898], ["Ga", 0.0, 0.0, 0.3898], ["Ga", 0.1667, 0.3333, 0.3898], ["Ga", 0.3333, 0.6667, 0.3898], ["Ga", 0.3333, 0.1667, 0.3898], ["Ga", 0.5, 0.5, 0.3898], ["Ga", 0.6667, 0.8333, 0.3898], ["Ga", 0.5, 0.0, 0.3898], ["Ga", 0.6667, 0.3333, 0.3898], ["Ga", 0.8333, 0.6667, 0.3898], ["Ga", 0.8333, 0.1667, 0.3898], ["N", 0.1667, 0.6667, 0.3757], ["N", 0.3333, 1.0, 0.3757], ["N", 0.1667, 0.1667, 0.3757], ["N", 0.3333, 0.5, 0.3757], ["N", 0.5, 0.8333, 0.3757], ["N", 0.5, 0.3333, 0.3757], ["N", 0.6667, 0.6667, 0.3757], ["N", 0.8333, 1.0, 0.3757], ["N", 0.6667, 0.1667, 0.3757], ["N", 0.8333, 0.5, 0.3757], ["N", 0.0, 0.8333, 0.3757], ["N", 1.0, 0.3333, 0.3757], ["H", 0.3333, 1.0, 0.3532], ["H", 0.1667, 0.1667, 0.3532], ["H", 0.3333, 0.5, 0.3532], ["H", 0.5, 0.8333, 0.3532], ["H", 0.6667, 0.6667, 0.3532], ["H", 0.6667, 0.1667, 0.3532], ["H", 0.8333, 0.5, 0.3532], ["H", 0.0, 0.8333, 0.3532], ["H", 1.0, 0.3333, 0.3532], ["Ga", 0.0036, 0.5029, 0.9996], ["Ga", 0.1723, 0.8387, 0.0003], ["Ga", 0.9991, 0.0051, 0.9974], ["Ga", 0.1739, 0.3359, 0.001], ["Ga", 0.3333, 0.6669, 0.0008], ["Ga", 0.3361, 0.1679, 0.0009], ["Ga", 0.5026, 0.5042, 0.9996], ["Ga", 0.6684, 0.8353, 0.9999], ["Ga", 0.504, 0.0052, 0.0009], ["Ga", 0.6715, 0.3366, 0.9998], ["Ga", 0.8328, 0.6661, 0.0004], ["Ga", 0.8356, 0.1688, 0.0009], ["N", 0.1671, 0.67, 0.0145], ["N", 0.337, 0.0036, 0.0149], ["N", 0.1676, 0.1646, 0.014], ["N", 0.3375, 0.5039, 0.015], ["N", 0.5012, 0.8358, 0.0134], ["N", 0.5037, 0.3361, 0.0136], ["N", 0.6679, 0.669, 0.0141], ["N", 0.8347, 0.0019, 0.0144], ["N", 0.6704, 0.1706, 0.0149], ["N", 0.8375, 0.5015, 0.0146], ["N", 0.002, 0.8376, 0.012], ["N", 0.005, 0.3367, 0.0135], ["Ga", 0.1663, 0.6669, 0.0573], ["Ga", 0.3338, 0.0005, 0.0576], ["Ga", 0.1661, 0.1656, 0.057], ["Ga", 0.3341, 0.5006, 0.0575], ["Ga", 0.5003, 0.8337, 0.0569], ["Ga", 0.5009, 0.3339, 0.0569], ["Ga", 0.6665, 0.6668, 0.0571], ["Ga", 0.8338, 0.0002, 0.0571], ["Ga", 0.6673, 0.1676, 0.0575], ["Ga", 0.834, 0.5, 0.0572], ["Ga", 0.0003, 0.8345, 0.0562], ["Ga", 0.0007, 0.3341, 0.0569], ["N", 0.0, 0.5, 0.0714], ["N", 0.1667, 0.8333, 0.0714], ["N", 0.0, 0.0, 0.0714], ["N", 0.1667, 0.3333, 0.0714], ["N", 0.3333, 0.6667, 0.0714], ["N", 0.3333, 0.1667, 0.0714], ["N", 0.5, 0.5, 0.0714], ["N", 0.6667, 0.8333, 0.0714], ["N", 0.5, 0.0, 0.0714], ["N", 0.6667, 0.3333, 0.0714], ["N", 0.8333, 0.6667, 0.0714], ["N", 0.8333, 0.1667, 0.0714], ["Ga", 0.0, 0.5, 0.1146], ["Ga", 0.1667, 0.8333, 0.1146], ["Ga", 0.0, 0.0, 0.1146], ["Ga", 0.1667, 0.3333, 0.1146], ["Ga", 0.3333, 0.6667, 0.1146], ["Ga", 0.3333, 0.1667, 0.1146], ["Ga", 0.5, 0.5, 0.1146], ["Ga", 0.6667, 0.8333, 0.1146], ["Ga", 0.5, 0.0, 0.1146], ["Ga", 0.6667, 0.3333, 0.1146], ["Ga", 0.8333, 0.6667, 0.1146], ["Ga", 0.8333, 0.1667, 0.1146], ["N", 0.1667, 0.6667, 0.1287], ["N", 0.3333, 1.0, 0.1287], ["N", 0.1667, 0.1667, 0.1287], ["N", 0.3333, 0.5, 0.1287], ["N", 0.5, 0.8333, 0.1287], ["N", 0.5, 0.3333, 0.1287], ["N", 0.6667, 0.6667, 0.1287], ["N", 0.8333, 1.0, 0.1287], ["N", 0.6667, 0.1667, 0.1287], ["N", 0.8333, 0.5, 0.1287], ["N", 0.0, 0.8333, 0.1287], ["N", 1.0, 0.3333, 0.1287], ["Ga", 0.1667, 0.6667, 0.1719], ["Ga", 0.3333, 1.0, 0.1719], ["Ga", 0.1667, 0.1667, 0.1719], ["Ga", 0.3333, 0.5, 0.1719], ["Ga", 0.5, 0.8333, 0.1719], ["Ga", 0.5, 0.3333, 0.1719], ["Ga", 0.6667, 0.6667, 0.1719], ["Ga", 0.8333, 1.0, 0.1719], ["Ga", 0.6667, 0.1667, 0.1719], ["Ga", 0.8333, 0.5, 0.1719], ["Ga", 0.0, 0.8333, 0.1719], ["Ga", 1.0, 0.3333, 0.1719], ["N", 0.0, 0.5, 0.186], ["N", 0.1667, 0.8333, 0.186], ["N", 0.0, 0.0, 0.186], ["N", 0.1667, 0.3333, 0.186], ["N", 0.3333, 0.6667, 0.186], ["N", 0.3333, 0.1667, 0.186], ["N", 0.5, 0.5, 0.186], ["N", 0.6667, 0.8333, 0.186], ["N", 0.5, 0.0, 0.186], ["N", 0.6667, 0.3333, 0.186], ["N", 0.8333, 0.6667, 0.186], ["N", 0.8333, 0.1667, 0.186], ["Ga", 0.0, 0.5, 0.2292], ["Ga", 0.1667, 0.8333, 0.2292], ["Ga", 0.0, 0.0, 0.2292], ["Ga", 0.1667, 0.3333, 0.2292], ["Ga", 0.3333, 0.6667, 0.2292], ["Ga", 0.3333, 0.1667, 0.2292], ["Ga", 0.5, 0.5, 0.2292], ["Ga", 0.6667, 0.8333, 0.2292], ["Ga", 0.5, 0.0, 0.2292], ["Ga", 0.6667, 0.3333, 0.2292], ["Ga", 0.8333, 0.6667, 0.2292], ["Ga", 0.8333, 0.1667, 0.2292], ["N", 0.1667, 0.6667, 0.2433], ["N", 0.3333, 1.0, 0.2433], ["N", 0.1667, 0.1667, 0.2433], ["N", 0.3333, 0.5, 0.2433], ["N", 0.5, 0.8333, 0.2433], ["N", 0.5, 0.3333, 0.2433], ["N", 0.6667, 0.6667, 0.2433], ["N", 0.8333, 1.0, 0.2433], ["N", 0.6667, 0.1667, 0.2433], ["N", 0.8333, 0.5, 0.2433], ["N", 0.0, 0.8333, 0.2433], ["N", 1.0, 0.3333, 0.2433], ["H", 0.3333, 1.0, 0.2658], ["H", 0.1667, 0.1667, 0.2658], ["H", 0.3333, 0.5, 0.2658], ["H", 0.5, 0.8333, 0.2658], ["H", 0.6667, 0.6667, 0.2658], ["H", 0.6667, 0.1667, 0.2658], ["H", 0.8333, 0.5, 0.2658], ["H", 0.0, 0.8333, 0.2658], ["H", 1.0, 0.3333, 0.2658], ["O", 0.8204, 0.0219, 0.7143], ["Ta", 0.6834, 0.0015, 0.8239], ["Ta", 0.9658, 0.1733, 0.855], ["O", 0.828, 0.1682, 0.9602], ["Ta", 0.2936, 0.8968, 0.8188], ["O", 0.5248, 0.5201, 0.6612], ["O", 0.9206, 0.5631, 0.7652], ["O", 0.2986, 0.7259, 0.8409], ["O", 0.9422, 0.8484, 0.7708], ["Ta", 0.8425, 0.5213, 0.9342], ["O", 0.5445, 0.329, 0.8422], ["O", 0.2161, 0.8589, 0.9599], ["O", 0.3088, 0.1449, 0.6626], ["O", 0.5871, 0.8391, 0.8474], ["O", 0.8188, 0.3352, 0.9137], ["Ta", 0.3637, 0.334, 0.9375], ["O", 0.1867, 0.4701, 0.7618], ["Ta", 0.742, 0.4378, 0.7527], ["O", 0.7949, 0.7235, 0.7041], ["O", 0.1523, 0.2027, 0.718], ["O", 0.1064, 0.9538, 0.7073], ["Ta", 0.1266, 0.5911, 0.6851], ["O", 0.7919, 0.1866, 0.8409], ["Ta", 0.3248, 0.6691, 0.7545], ["O", 0.6582, 0.4518, 0.7171], ["O", 0.664, 0.8509, 0.6614], ["O", 0.7168, 0.0392, 0.9136], ["O", 0.0131, 0.5156, 0.9577], ["O", 0.8367, 0.6673, 0.6546], ["La", 0.0454, 0.3185, 0.9254], ["O", 0.0156, 0.6031, 0.8599], ["Ta", 0.6783, 0.1664, 0.9341], ["O", 0.5297, 0.0095, 0.659], ["O", 0.5196, 0.1242, 0.909], ["O", 0.3265, 0.5176, 0.8593], ["O", 0.3419, 0.166, 0.9589], ["La", 0.532, 0.076, 0.7635], ["O", 0.7683, 0.2848, 0.7452], ["O", 0.9973, 0.9742, 0.6596], ["O", 0.3617, 0.8246, 0.7769], ["O", 0.9748, 0.0185, 0.957], ["Ta", 0.1469, 0.5478, 0.8592], ["La", 0.3519, 0.9564, 0.6931], ["O", 0.8261, 0.8283, 0.9073], ["Ta", 0.8147, 0.9492, 0.9321], ["O", 0.8585, 0.0036, 0.8344], ["Ta", 0.9183, 0.7001, 0.797], ["Ta", 0.2087, 0.3808, 0.7986], ["O", 0.3204, 0.0415, 0.7931], ["O", 0.9695, 0.1079, 0.892], ["O", 0.304, 0.6565, 0.961], ["O", 0.142, 0.2743, 0.6581], ["Ta", 0.4482, 0.6588, 0.835], ["O", 0.4881, 0.4898, 0.9593], ["Ta", 0.3466, 0.0132, 0.9303], ["La", 0.3234, 0.22, 0.8682], ["O", 0.6773, 0.3839, 0.6587], ["Ta", 0.1487, 0.1377, 0.6802], ["O", 0.9973, 0.6518, 0.7033], ["La", 0.7305, 0.8139, 0.7485], ["La", 0.7748, 0.3885, 0.862], ["O", 0.1979, 0.3287, 0.9615], ["Ta", 0.6788, 0.5296, 0.6788], ["O", 0.1813, 0.5645, 0.9032], ["O", 0.37, 0.6012, 0.7973], ["O", 0.2893, 0.6614, 0.6606], ["O", 0.6799, 0.8418, 0.9596], ["O", 0.562, 0.9887, 0.7147], ["O", 0.2249, 0.0349, 0.9066], ["O", 0.8128, 0.6301, 0.9609], ["O", 0.0223, 0.6814, 0.9203], ["O", 0.3676, 0.0792, 0.7335], ["Ta", 0.1949, 0.6881, 0.9344], ["O", 0.3743, 0.3642, 0.8], ["O", 0.7813, 0.5057, 0.8178], ["O", 0.2319, 0.9573, 0.85], ["O", 0.136, 0.8112, 0.6597], ["O", 0.0933, 0.4342, 0.7041], ["O", 0.7011, 0.3406, 0.9591], ["O", 0.5168, 0.0442, 0.9607], ["O", 0.2577, 0.7162, 0.7197], ["Ta", 0.9763, 0.7931, 0.6862], ["O", 0.5096, 0.0053, 0.8208], ["O", 0.4909, 0.6927, 0.7416], ["O", 0.1426, 0.2373, 0.8373], ["O", 0.0869, 0.2161, 0.7781], ["O", 0.0058, 0.3551, 0.8722], ["O", 0.5867, 0.3185, 0.7778], ["O", 0.3223, 0.8462, 0.9119], ["O", 0.9024, 0.7712, 0.8323], ["O", 0.7775, 0.5433, 0.8984], ["O", 0.6969, 0.9801, 0.7835], ["La", 0.9776, 0.2631, 0.7369], ["O", 0.9935, 0.5012, 0.6558], ["O", 0.1124, 0.7629, 0.8024], ["Ta", 0.5816, 0.4455, 0.8092], ["Ta", 0.6896, 0.0046, 0.6835], ["O", 0.2398, 0.3174, 0.9062], ["O", 0.817, 0.1595, 0.6612], ["O", 0.7025, 0.5909, 0.775], ["La", 0.1757, 0.0581, 0.7587], ["La", 0.9915, 0.8067, 0.8792], ["O", 0.1073, 0.4482, 0.8212], ["O", 0.4752, 0.3306, 0.9078], ["O", 0.5803, 0.5995, 0.8282]]}, "definitions": "The barrier for holes is the channel's valence edge less the insulator's, and that for electrons is the insulator's conduction edge less the channel's. By our own rule, the glass's valence edge passes over one filled level for every 20 anions, which in oxides usually puts it 0.2 to 0.7 eV under the highest, and with nitrogen can put it further. Its conduction edge passes over up to as many empty levels that are spread over fewer than ten atoms.", "run_times": ["r²SCAN and HSE06 on the channel's crystal (4 atoms): 11 s on 16 vCPUs (Intel Xeon).", "melt, quench and vibrations of the glass with PET-MAD, 6 runs (96 atoms): 793 to 2,011 s each on 4 vCPUs (AMD EPYC, Intel Xeon).", "r²SCAN relaxation of the glass in the DFT code, 6 runs (96 atoms): 142 to 574 s each on 16 vCPUs (AMD EPYC, Intel Xeon).", "levels of the glass in the DFT code, once with HSE06 and twice with dielectric-dependent PBE0, 6 runs (96 atoms): 222 to 411 s each on 16 vCPUs (AMD EPYC, Intel Xeon).", "melt and quench of the insulator on the channel with PET-MAD, 10 runs (273 atoms): 825 to 3,302 s each on 16 vCPUs (AMD EPYC, Intel Xeon).", "r²SCAN relaxation of the stack in the DFT code, 10 runs (363 atoms): 360 to 1,024 s each on 16 vCPUs (AMD EPYC, Intel Xeon)."]}